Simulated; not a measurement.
{"formula": "NaPuWO4(SO4)", "space_group": "I-4", "property": "band gap", "method": {"name": "HSE06, without phonons or spin–orbit coupling", "program": "dft", "known_error": "We have no test on such magnets, and in our tests on four magnetic dioxides of actinides HSE06 missed the measured gap by 0.3 eV on average."}, "notes": ["Spin–orbit coupling, which is left out, splits a partly filled f shell, and may change this gap markedly.", "The remaining notes are on the crystal's structure and ground state.", "A partly filled 5f shell has several states in r²SCAN, and a calculation can end in one that is up to 0.1 eV per atom above the lowest, with another gap and another ranking of the magnetic orders.", "r²SCAN puts the filled 5f levels of plutonium too high and the empty ones too low, so the real gap may be much wider than r²SCAN's, as it was by 1.5 to 2 eV in our tests of three dioxides.", "r²SCAN can choose the wrong magnetic order, or give one to a crystal that really has none."], "caution": "The crystal's structure or ground state is in some doubt; see the notes after the results.", "values": {"band_gap_eV": 3.15, "gap_type": "direct", "valence_top_at": "Γ", "conduction_bottom_at": "Γ", "least_direct_gap_eV": 3.15, "band_gap_with_spin_orbit_eV": null}, "structure": {"cell": {"a": 5.138, "c": 11.662}, "sites": [["Na", "2a", 0, 0, 0], ["Pu", "2c", 0, 0.5, 0.25], ["W", "2b", 0, 0, 0.5], ["S", "2d", 0, 0.5, 0.75], ["O", "8g", 0.1271, 0.2608, 0.4162], ["O", "8g", 0.1313, 0.7005, 0.8216]], "relaxed_in": "r²SCAN", "starting_structure": "a calculated one from the Open Quantum Materials Database"}, "ground_state": {"method": "r²SCAN", "program": "dft", "energy_above_hull_meV_per_atom": 17, "band_gap_eV": 0.61, "band_gap_with_spin_orbit_eV": 0.56, "magnetic_order": "ferromagnetic", "kind_of_order_is_decided_in_this_method": false}, "notes_on_the_results": {"notes": ["Both edges belong to the majority spin.", "HSE06 with spin–orbit coupling isn't set up here for magnets. The change that the coupling makes in r²SCAN would leave a gap of 3.10 eV, but what it does to this partly filled shell there needn't hold in HSE06.", "The remaining notes are on the crystal's structure and ground state.", "The ground state's moments on plutonium are the spins alone, without the orbital moments that spin–orbit coupling brings. The real moments on plutonium, and their order, may be quite different, or they may vanish.", "The magnetic order is undecided, since the lowest states are too close to rank with confidence.", "The gap depends on the order: in r²SCAN and on the same k-points, another state, with opposed spins and no net moment, has a gap that is 0.11 eV wider.", "A distortion to a lower symmetry strains the crystal by up to 0.5% and shifts atoms by up to 0.02 Å, which is averaged out in the structure that is given."]}, "run_times": {"this_property": ["HSE06 single point with band energies, 2 runs (12 atoms, 45 k-points, bands at 7 k-points, spin-polarised): 7.2 to 8.3 min each on 16 vCPUs (Intel Xeon).", "PBEsol+U single point, 2 runs (12 atoms, 16 k-points, spin-polarised): 11 s to 1.8 min each on 4 vCPUs (Intel Xeon).", "PBEsol+U search for the lowest filling of the orbitals (12 atoms, 16 k-points, spin-polarised, light settings): 4.0 min on 4 vCPUs (Intel Xeon).", "Together these used 4.5 vCPU-hours."]}}